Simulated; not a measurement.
{"formula": "MnGaGe", "space_group": "P4/nmm", "property": "magnetic ground state among collinear orders", "method": {"name": "r²SCAN", "program": "dft", "known_error": "On metals of V to Ni other than oxides and halides in our tests, it told rightly whether a magnet has a net moment or is an antiferromagnet in 82 of 96, made strong magnets' net moments 14% too large on average, and gave moments to 13 of 22 that have no magnetic order."}, "notes": ["The moments are spins alone, and a site's is that within a sphere whose radius is about 0.4 of its atom's shortest bond.", "r²SCAN can give a metal moments that are too large, or that the real one lacks, and can choose the wrong order.", "r²SCAN's large moments on Mn made several metals' volumes over 5% too large in our tests."], "caution": "Some of these results are doubtful; see the notes after them.", "values": {"magnetic_order": "antiferromagnetic", "kind_of_order_is_decided_in_this_method": true, "net_moment_μB_per_formula_unit": 0.0, "site_moments_μB": {"Mn": [3.42, -3.42]}, "list_of_orders": [{"order": "the ground state's order (spins opposed in all of the Mn–Mn pairs at 2.85 Å, none at 4.03 Å and none at 5.88 Å)", "energy_meV_per_magnetic_atom": -13.1}, {"order": "parallel spins", "energy_meV_per_magnetic_atom": 0}, {"order": "spins opposed in none of the Mn–Mn pairs at 2.85 Å, none at 4.03 Å and all at 5.88 Å", "energy_meV_per_magnetic_atom": 2.4}, {"order": "spins opposed in all of the Mn–Mn pairs at 2.85 Å, none at 4.03 Å and all at 5.88 Å", "energy_meV_per_magnetic_atom": 23}]}, "measured": ["The measured magnetic order is ferromagnetic, at 4.2 K, by magnetic measurements (Street et al., Journal of Applied Physics, 1973).", "The measured net moment is 1.66 μB per formula unit, at 4.2 K, from the saturation magnetisation (Street et al., Journal of Applied Physics, 1973).", "A real order can be non-collinear, or repeat over a longer distance than any of the few arrangements that are calculated.", "A measured moment includes the orbital part, which a calculation without spin–orbit coupling leaves out.", "Measured: saturation moment per atom 0.5533 μB (4.2 K, saturation magnetization).", "Measured: saturation moment per atom 0.553 μB (Cu2Sb type)."], "structure": {"origin_choice": 2, "cell": {"a": 4.055, "c": 5.904}, "sites": [["Mn", "2a", 0.75, 0.25, 0], ["Ga", "2c", 0.25, 0.25, 0.2995], ["Ge", "2c", 0.25, 0.25, 0.7227]], "relaxed_in": "r²SCAN", "starting_structure": "a calculated one from the Materials Project"}, "ground_state": {"method": "r²SCAN", "program": "dft", "energy_above_hull_meV_per_atom": 41}, "notes_on_the_results": {"notes": ["By their coarse meshes of k-points, the list's energies can be several meV off.", "Spins are opposed in all of the Mn–Mn pairs at 2.87 Å and in none at 4.05 Å. The spins form alternating (100) layers, 2.0 Å apart.", "This is the lowest state found from eight collinear starts. The list's distances and energies, per Mn, are from rougher runs with fewer k-points, on the structure relaxed from parallel spins. With the two compared states relaxed and with the full k-points, this state lies 17.8 meV per Mn below parallel spins. The list leaves out further states, from +25 up."]}}